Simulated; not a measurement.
{"formula": "Gd3RuO7", "space_group": "Cmcm", "property": "band gap", "method": {"name": "HSE06, without phonons or spin–orbit coupling", "program": "dft", "known_error": "In our one test on a magnet of a 4d or 5d metal HSE06's gap was about 2 eV wider than the measured one, and in 44 magnetic insulators of 3d metals it missed by 0.7 eV on average."}, "notes": ["Whether the gap is direct is judged in the zone of the magnetic cell, which is twice as large as the crystal's primitive cell and folds its bands.", "HSE06 with spin–orbit coupling isn't set up here for magnets.", "The remaining notes are on the crystal's structure and ground state.", "r²SCAN can choose the wrong magnetic order, or give one to a crystal that really has none."], "caution": "Some of these results are doubtful; see the notes after them.", "structure": {"cell": {"a": 10.631, "b": 7.301, "c": 7.422}, "sites": [["Gd", "4a", 0, 0, 0], ["Gd", "8g", 0.2235, 0.3006, 0.25], ["Ru", "4b", 0, 0.5, 0], ["O", "4c", 0, 0.4148, 0.25], ["O", "8g", 0.1322, 0.0249, 0.25], ["O", "16h", 0.1269, 0.3123, 0.5387]], "relaxed_in": "r²SCAN", "starting_structure": "a calculated one from the Materials Project"}, "values": {"band_gap_eV": 2.34, "gap_type": "direct", "least_direct_gap_eV": 2.34, "band_gap_with_spin_orbit_eV": null}, "ground_state": {"method": "r²SCAN", "program": "dft", "energy_above_hull_meV_per_atom": 0, "band_gap_eV": 1.11, "magnetic_order": "antiferromagnetic"}, "notes_on_the_results": {"notes": ["The moments change markedly in HSE06: one on Ru is 1.66 μB and has turned over, against 1.57 μB in r²SCAN.", "The remaining notes are on the crystal's structure and ground state.", "The ground state leaves out spin–orbit coupling, which is strong on Ru, and can change or remove the moments, and with them the order and any gap."]}, "run_times": {"this_property": ["HSE06 single point with band energies (44 atoms, 18 k-points, bands at 2 k-points, spin-polarised): 15 min on 32 vCPUs (AMD EPYC)."]}}